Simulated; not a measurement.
{"formula": "Tl2NiPd3Se6", "space_group": "P-3m1", "property": "refractive index and optical absorption", "method": {"name": "r²SCAN by independent particles, moved to HSE06's gap, without excitons, local fields, phonons or spin–orbit coupling", "program": "dft", "known_error": "In our tests on 54 crystals with direct gaps over 1.2 eV, it missed the refractive index measured below the gap by 3% on average, while Abbe numbers were about a quarter too high, and absorption near the edge was often only half the measured."}, "notes": ["If p, d or f levels of Tl form a band edge, spin–orbit coupling mixes them, which can brighten a weak or forbidden transition, though not one that parity forbids.", "The onsets share the error of HSE06's gap. In our tests on eight compounds of Cr, Fe, Co or Ni without moments, HSE06's gap was always wider than the measured one, by 0.5 to 2.3 eV, about as much as it lay above plain r²SCAN's.", "Coordinates of k are in the reciprocal axes of the conventional cell."], "caution": "Some of these results are doubtful; see the notes after them.", "values": {"refractive_index_at_long_wavelengths": 4.77, "electronic_permittivity": 22.8, "refractive_index_at_589_nm": 4.14, "refractive_index_at_589_nm_by_polarisation": {"across c": 4.26, "along c": 3.98}, "birefringence_at_long_wavelengths": 0.116, "birefringence_at_589_nm": 0.28, "abbe_number": null, "onset_of_direct_absorption_at_1_per_μm_eV": 0.55, "onset_above_band_gap_eV": 0.02, "onset_of_direct_absorption_at_10_per_μm_eV": 1.07, "direct_absorption_at_589_nm_per_μm": 56, "efficiency_of_an_ideal_solar_cell_0.5_μm_thick_by_direct_absorption_percent": 16.0}, "structure": {"cell": {"a": 7.26, "c": 5.997}, "sites": [["Tl", "2d", "1/3", "2/3", 0.3616], ["Ni", "1a", 0, 0, 0], ["Pd", "3e", 0.5, 0, 0], ["Se", "6i", 0.1626, 0.8374, 0.7882]], "relaxed_in": "r²SCAN", "starting_structure": "a calculated one from the Open Quantum Materials Database"}, "ground_state": {"method": "r²SCAN", "program": "dft", "energy_above_hull_meV_per_atom": 0, "magnetic_order": "none"}, "notes_on_the_results": {"notes": ["Every transition is moved up by 0.24 eV, which makes the least direct gap 0.55 eV, as in HSE06. The band gap in HSE06 is 0.53 eV, and without phonons nothing is absorbed between the two.", "The transition across r²SCAN's least direct gap, at a point near k = (0.01, 0.4, 0.09), is weak: its Kane energy 2|p|²/m is 0.94 eV, as a mean over polarisations (0.46 across c and 1.9 along c). The first transition at that point whose mean Kane energy is 1 eV or more lies 0.67 eV higher.", "The polarisations' onsets lie close together: their spread, from where one reaches 1 per μm to where all do, is 0.01 eV.", "Up to 8 eV, the mean ε₂, smoothed by 0.1 eV, has a peak of 25 at 1.4 eV.", "Light of 589 nm lies above the direct gap, so the index there is the real part of a complex one, which we haven't tested and which can change fast with the wavelength. The mean index doesn't rise from 656 nm to 486, where it is 4.02 and 2.96, so it has no Abbe number.", "Sunlight (AM1.5G) offers 65.7 mA/cm² above the band gap of 0.53 eV, of which a film 500 nm thick on a mirror, with no reflection at its front, absorbs 64.5. With only the radiative loss of a perfect absorber with that gap, a film's efficiency would be 16.0%.", "Spin–orbit coupling, which is left out, narrows the least direct gap by 0.06 eV, and may move the onsets by as much.", "The remaining notes are on the crystal's structure and ground state.", "Without spin–orbit coupling, a narrow gap in r²SCAN of a compound of Sb, Te, Hg or Tl can be too wide as well as too narrow."]}, "run_times": {"this_property": ["HSE06 single point with band energies, 3 runs (12 atoms, 80 k-points): from 88 s (bands at 7 k-points) to 4.1 min (bands at 21 k-points) on 16 vCPUs (Intel Xeon), summing to 8.3 min.", "HSE06 single point (12 atoms, 80 k-points): 52 s on 16 vCPUs (Intel Xeon).", "r²SCAN single point with independent-particle optics (12 atoms, 150 k-points, 169 bands, k·p interpolation between the k-points): 2.5 min on 4 vCPUs (Intel Xeon).", "r²SCAN single point with independent-particle optics (12 atoms, 150 k-points, 1 k-point for the optics, 36 empty bands): 44 s on 4 vCPUs (Intel Xeon).", "Together these used 2.7 vCPU-hours."]}}